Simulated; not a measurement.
{"series": "Co on In's site in different crystals, at a charge of −1, as a scatterer of heat", "what_changes": "the host, in order of its own conductivity", "about": "These values are gathered from the members' own records, and the series may have further members that aren't given here. A pair of members is compared in the methods that have both. The methods disagree on it if two put it in opposite orders, each by more than any stated margin, and it's otherwise too close to tell if one is within that margin. Signs are counted likewise. A percentage is null where the mean size is within the margin. Agreement between methods doesn't show that they're right.", "quantities": [{"quantity": "the thermal resistivity that 1e20 defects per cm³ add at 300 K, in m K/kW", "methods_and_checks": ["Each value is from VASP's force constants in that method, our T-matrix for one defect, and phono3py's Boltzmann equation, with our own sum over the three lowest branches. HSE06 and PBEsol take part of their force constants from r²SCAN, so the three aren't independent. Scattering by free carriers is left out, and for dopants that give them the measured added resistivity is typically four times r²SCAN's. For other impurities r²SCAN's is typically off by a factor of 1.6, either way. Both missed our pass mark of 1.5. Defects nearly always lower the conductivity, so the tally of signs says little here."], "members": [{"member": "InAs", "r²SCAN": 10.7, "HSE06": 8.79, "PBEsol": 14.4}, {"member": "InP", "r²SCAN": 11.9, "HSE06": 10.1, "PBEsol": 14.4}], "agreement": {"all methods": {"on_each_member's_sign": {"agree": 2, "disagree": 0}, "on_each_pair's_order": {"agree": 0, "disagree": 0, "too_close_to_tell": 1}}, "HSE06 against r²SCAN": {"on_each_member's_sign": {"agree": 2, "disagree": 0}, "on_each_pair's_order": {"agree": 1, "disagree": 0}, "mean_difference": -1.86, "mean_absolute_difference_as_percent_of_the_mean_size": 16.4, "mean_absolute_difference_in_changes_between_members_as_percent_of_their_mean_size": 9.2}, "PBEsol against r²SCAN": {"on_each_member's_sign": {"agree": 2, "disagree": 0}, "on_each_pair's_order": {"agree": 0, "disagree": 0, "too_close_to_tell": 1}, "mean_difference": 3.1, "mean_absolute_difference_as_percent_of_the_mean_size": 27.4, "mean_absolute_difference_in_changes_between_members_as_percent_of_their_mean_size": 100.0}}}, {"quantity": "the fall in the conductivity, as a mean over directions, at 300 K with 1e20 defects per cm³, in per cent", "methods_and_checks": ["Each value is from VASP's force constants in that method, our T-matrix for one defect, and phono3py's Boltzmann equation, with our own sum over the three lowest branches. HSE06 and PBEsol take part of their force constants from r²SCAN, so the three aren't independent. Scattering by free carriers is left out, and for dopants that give them the measured added resistivity is typically four times r²SCAN's. For other impurities r²SCAN's is typically off by a factor of 1.6, either way. Both missed our pass mark of 1.5. Defects nearly always lower the conductivity, so the tally of signs says little here."], "members": [{"member": "InAs", "r²SCAN": 21.4, "HSE06": 20.0, "PBEsol": 23.7}, {"member": "InP", "r²SCAN": 43.1, "HSE06": 41.4, "PBEsol": 43.0}], "agreement": {"margin": 1.0, "all methods": {"on_each_member's_sign": {"agree": 2, "disagree": 0}, "on_each_pair's_order": {"agree": 1, "disagree": 0}}, "HSE06 against r²SCAN": {"on_each_member's_sign": {"agree": 2, "disagree": 0}, "on_each_pair's_order": {"agree": 1, "disagree": 0}, "mean_difference": -1.55, "mean_absolute_difference_as_percent_of_the_mean_size": 4.8, "mean_absolute_difference_in_changes_between_members_as_percent_of_their_mean_size": 1.4}, "PBEsol against r²SCAN": {"on_each_member's_sign": {"agree": 2, "disagree": 0}, "on_each_pair's_order": {"agree": 1, "disagree": 0}, "mean_difference": 1.1, "mean_absolute_difference_as_percent_of_the_mean_size": 3.7, "mean_absolute_difference_in_changes_between_members_as_percent_of_their_mean_size": 11.1}}}, {"quantity": "the guest's mean stiffness against being moved alone, as a change in per cent from that of the atom that it replaces", "methods_and_checks": ["Each value is from VASP's force constants in that method, our T-matrix for one defect, and phono3py's Boltzmann equation, with our own sum over the three lowest branches. HSE06 and PBEsol take part of their force constants from r²SCAN, so the three aren't independent. Scattering by free carriers is left out, and for dopants that give them the measured added resistivity is typically four times r²SCAN's. For other impurities r²SCAN's is typically off by a factor of 1.6, either way. Both missed our pass mark of 1.5."], "members": [{"member": "InAs", "r²SCAN": -4.0, "HSE06": -11.0, "PBEsol": 15.0}, {"member": "InP", "r²SCAN": -7.0, "HSE06": -14.0, "PBEsol": 13.0}], "agreement": {"margin": 2.0, "all methods": {"on_each_member's_sign": {"agree": 0, "disagree": 2}, "on_each_pair's_order": {"agree": 0, "disagree": 0, "too_close_to_tell": 1}}, "HSE06 against r²SCAN": {"on_each_member's_sign": {"agree": 2, "disagree": 0}, "on_each_pair's_order": {"agree": 1, "disagree": 0}, "mean_difference": -7.0, "mean_absolute_difference_as_percent_of_the_mean_size": 127.3, "mean_absolute_difference_in_changes_between_members_as_percent_of_their_mean_size": 0.0}, "PBEsol against r²SCAN": {"on_each_member's_sign": {"agree": 0, "disagree": 2}, "on_each_pair's_order": {"agree": 0, "disagree": 0, "too_close_to_tell": 1}, "mean_difference": 19.5, "mean_absolute_difference_as_percent_of_the_mean_size": 354.5, "mean_absolute_difference_in_changes_between_members_as_percent_of_their_mean_size": 33.3}}}]}